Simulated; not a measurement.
{"formula": "Sr2MgIr2", "space_group": "Immm", "property": "plasma frequency and Fermi velocity", "method": {"name": "r²SCAN", "program": "The DFT code and BoltzTraP2 26.3.1", "known_error": "In our tests on 28 metals, its plasma frequencies missed the measured ones by 13% in the median and were mostly too high, most of all in the magnets Fe and FeSn, at 1.7 and 2.6 times the measured."}, "notes": ["BoltzTraP2 interpolated the bands from 298 irreducible k-points. The sums over the Fermi surface are at 300 K, without spin–orbit coupling. The plasma frequency is Drude's, unscreened. All electrons are taken to have one mean free path λ, which isn't calculated. Correlations that make electrons heavier are left out.", "These are the figures of the magnetic order that is given, and can change much with that order.", "The remaining notes are on the crystal's structure and ground state.", "The magnetic orders were compared without spin–orbit coupling, which is strong on Ir, and can change which is lowest."], "caution": "The crystal's structure or ground state is in some doubt; see the notes after the results.", "structure": {"cell": {"a": 4.482, "b": 5.587, "c": 9.57}, "sites": [["Sr", "4i", 0, 0, 0.3017], ["Mg", "2b", 0, 0.5, 0.5], ["Ir", "4g", 0, 0.2714, 0]], "relaxed_in": "r²SCAN", "starting_structure": "a calculated one from the Alexandria database"}, "values": {"plasma_frequency_eV": 3.73, "rms_fermi_velocity_1e5_m_per_s": 4.91, "resistivity_times_mean_free_path_1e-16_ohm_m2": 19.0, "lowest_plasma_frequency_eV": 2.67, "highest_plasma_frequency_eV": 4.99, "resistivity_times_mean_free_path_along_best_axis_1e-16_ohm_m2": 11.5, "resistivity_times_mean_free_path_along_worst_axis_1e-16_ohm_m2": 34.7, "spin_polarisation_of_current_percent": 6}, "ground_state": {"method": "r²SCAN", "program": "dft", "energy_above_hull_meV_per_atom": 46, "magnetic_order": "ferromagnetic", "kind_of_order_is_decided_in_this_method": false}, "notes_on_the_results": {"notes": ["The plasma frequency is 4.99 eV along b, 3.11 along a and 2.67 along c, with a root mean square of 3.73.", "The resistivity times λ is 11.5 × 10⁻¹⁶ Ω m² along b, 23.7 along a and 34.7 along c, with a harmonic mean of 19.0.", "The mean plasma frequency is 2.72 eV for the majority spin and 2.55 eV for the minority spin, which add in squares. In these sums the two spins have 0.19 and 0.34 states per eV and atom, with root-mean-square velocities of 5.96 and 4.21 × 10⁵ m/s. With one relaxation time, the current's spin polarisation is 6%, in favour of the majority spin.", "The remaining notes are on the crystal's structure and ground state.", "The magnetic order is undecided, since the lowest states are too close to rank with confidence. DFT often gives a metal weak moments that the real one lacks, so this one's may not be real.", "Spin–orbit coupling takes the ground state's largest spin moment from 0.33 to 0.22 μB."]}, "run_times": {"this_property": ["r²SCAN single point with band energies, 3 runs (5 atoms, 960 k-points, spin-polarised): from 14 s (bands at 298 k-points) to 19 s (bands at 320 k-points) on 16 vCPUs (AMD EPYC), summing to 50 s.", "BoltzTraP2, band interpolation and Boltzmann transport, 2 runs (5 atoms, 10 bands): 12 s (130 irreducible k-points) and 12 s (298 irreducible k-points) on 4 vCPUs (Intel Xeon).", "Together these used 15 vCPU-minutes."]}}